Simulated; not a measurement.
{"formula": "C6H6N4S4", "space_group": "C2/c", "property": "band gap", "method": {"name": "HSE06, without phonons or spin–orbit coupling, but for the values that name the coupling", "program": "dft", "known_error": "In our tests on crystals of molecules or rare-gas atoms, HSE06's gap was 2 to 4.6 eV narrower than our G₀W₀'s and 3.8 narrower than one measured band gap, though 0.3 above one edge of absorption."}, "notes": ["HSE06's band edges were sought on its k-mesh, at points where the ground state's bands lie at or near their edges, and where its own levels pointed to a narrower gap. So a place that symmetry doesn't fix is usually taken from those bands, and is only rough.", "Coordinates of k are in the reciprocal axes of the conventional cell."], "structure": {"cell": {"a": 8.252, "b": 6.908, "c": 17.626, "beta": 100.32}, "sites": [["C", "8f", 0.0265, 0.2084, 0.0431], ["C", "8f", 0.0713, 0.3903, 0.086], ["C", "8f", 0.1017, 0.3291, 0.6653], ["H", "8f", 0.0262, 0.0878, 0.0831], ["H", "8f", 0.0971, 0.2156, 0.4913], ["H", "8f", 0.1159, 0.1797, 0.0058], ["N", "8f", 0.208, 0.484, 0.0847], ["N", "8f", 0.2268, 0.3555, 0.6305], ["S", "8f", 0.0511, 0.4989, 0.3552], ["S", "8f", 0.1127, 0.1429, 0.7343]], "relaxed_in": "r²SCAN+rVV10", "starting_structure": "a measured one from the Crystallography Open Database"}, "values": {"band_gap_eV": 4.39, "gap_type": "indirect", "valence_top_at": "near k = (0, 0.6, 0)", "conduction_bottom_at": "zone-boundary point k = (1, 0, 0)", "least_direct_gap_eV": 4.42, "least_direct_gap_at": "zone-boundary point k = (1, 0, 0)", "band_gap_with_spin_orbit_eV": 4.39}, "ground_state": {"method": "r²SCAN+rVV10", "program": "dft", "energy_above_hull_meV_per_atom": 284, "band_gap_eV": 3.48, "magnetic_order": "none"}, "notes_on_the_results": {"notes": ["Spin–orbit coupling doesn't change the gap in r²SCAN on this structure, and so is taken not to change HSE06's.", "The remaining notes are on the crystal's structure and ground state.", "Its volume ends 8% smaller than in the measured structure from which it began. The calculation leaves out thermal and zero-point expansion."]}, "run_times": {"this_property": ["HSE06 single point with band energies (40 atoms, 15 k-points, bands at 7 k-points): 27 s on 16 vCPUs (AMD EPYC).", "r²SCAN single point (40 atoms, 24 k-points): 10 s on 4 vCPUs (AMD EPYC).", "r²SCAN single point (40 atoms, 100 k-points): 11 s on 16 vCPUs (AMD EPYC).", "r²SCAN single point with band energies, 2 runs (40 atoms, 24 k-points): 7 s (bands at 13 k-points) and 11 s (bands at 50 k-points) on 16 vCPUs.", "r²SCAN+SOC single point with band energies (40 atoms, 24 k-points, with a search for the band edges over many further k-points): 25 s on 16 vCPUs (AMD EPYC).", "Together these used 22 vCPU-minutes.", "Of these, the runs added for a study of the band edges with spin–orbit coupling (methods run: r²SCAN, r²SCAN+SOC) used 15 vCPU-minutes.", "A calculation may also rest on runs that weren't added for it."]}}